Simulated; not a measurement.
{"formula": "Co3Si2O5(OH)4", "space_group": "P31m", "property": "refractive index and optical absorption", "method": {"name": "r²SCAN+U+rVV10 by independent particles, moved to HSE06's gap, without excitons, local fields, phonons or spin–orbit coupling", "program": "dft", "known_error": "We have no test on magnets, and in our tests on 54 other crystals with direct gaps over 1.2 eV, it missed the refractive index measured below the gap by 3% on average."}, "notes": ["In a magnet one shift for all transitions is crude, and those within an ion's own shell, which colour many such crystals, are missing. Its magnetic order, with its orbitals, has less symmetry than the given structure, and so adds to any difference between polarisations. Domains, or warmth, would average that part out. Local fields would lower the index and the absorption most for light polarised perpendicular to its layers. In our tests on four layered semiconductors, that index less the one within the layers was 0.2 to 0.6 too high, so a large birefringence may be half the real one, and a small one many times too small or of the wrong sign.", "The onsets share the error of HSE06's gap. In our tests on 44 magnetic insulators of 3d metals, HSE06 missed the measured gap, mostly an edge of absorption, by 0.7 eV on average, and was usually too wide.", "The remaining notes are on the crystal's structure and ground state.", "In our tests on oxides, the gap in r²SCAN with a U missed measured ones by 0.5 eV on average, and was about as often too wide as too narrow.", "r²SCAN+U+rVV10 can choose the wrong magnetic order, or give one to a crystal that really has none."], "caution": "Some of these results are doubtful; see the notes after them.", "structure": {"cell": {"a": 5.318, "c": 7.288}, "sites": [["Co", "3c", 0.3339, 0, 0], ["H", "1a", 0, 0, 0.2835], ["H", "3c", 0.656, 0, 0.7274], ["Si", "2b", "1/3", "2/3", 0.3844], ["O", "1a", 0, 0, 0.1515], ["O", "2b", "1/3", "2/3", 0.1657], ["O", "3c", 0.511, 0, 0.4666], ["O", "3c", 0.6632, 0, 0.8595]], "relaxed_in": "r²SCAN+U+rVV10 (U = 2.3 eV on Co)", "starting_structure": "a calculated one from the Open Quantum Materials Database"}, "values": {"refractive_index_at_long_wavelengths": 1.68, "electronic_permittivity": 2.82, "refractive_index_at_589_nm": 1.7, "birefringence_at_long_wavelengths": 0.01, "birefringence_at_589_nm": 0.006, "abbe_number": 49, "onset_of_direct_absorption_at_1_per_μm_eV": 4.43, "onset_above_band_gap_eV": 0.38, "onset_of_direct_absorption_at_10_per_μm_eV": 6.1, "direct_absorption_at_589_nm_per_μm": 0, "efficiency_of_an_ideal_solar_cell_0.5_μm_thick_by_direct_absorption_percent": 0.0}, "ground_state": {"method": "r²SCAN+U+rVV10", "program": "dft", "energy_above_hull_meV_per_atom": 0, "magnetic_order": "antiferromagnetic"}, "notes_on_the_results": {"notes": ["Every transition is moved up by 0.94 eV, which makes the least direct gap 4.05 eV, as in HSE06. That is also its band gap.", "The transition across r²SCAN+U+rVV10's least direct gap is weak: its Kane energy 2|p|²/m is 0.01 eV, as a mean over polarisations (0.02 across c and 0.00 along c). That is summed over the 2 transitions within about 0.03 eV of the lowest. The first transition at that point whose mean Kane energy is 1 eV or more lies 1.99 eV higher.", "Direct absorption that is under 1 per μm, but can still matter in a thick piece, begins at the least direct gap of 4.05 eV.", "Some polarisation reaches 1 per μm at 4.41 eV, and at 4.74 eV all of them do, a spread of 0.32 eV. By axis, it is first reached at 4.42 eV across c and 4.73 eV along c. In between, the strongest absorption falls back to 1.3 per μm, at 4.65 eV.", "Up to 11 eV, the mean ε₂, smoothed by 0.1 eV, has peaks of 0.80 at 6.6 eV and 2.4 at 9.2 eV.", "The order of its spins splits polarisations that the given structure makes alike, so the spread of the onsets is unsure, and the birefringence may owe something to that order."]}, "run_times": {"this_property": ["HSE06 single point with band energies (36 atoms, 12 k-points, bands at 4 k-points, spin-polarised): 3.2 min on 16 vCPUs (Intel Xeon).", "r²SCAN+U+rVV10 single point with independent-particle optics (36 atoms, 96 k-points, 234 bands, k·p interpolation between the k-points, spin-polarised): 4.6 min on 16 vCPUs (Intel Xeon).", "r²SCAN+U+rVV10 single point with independent-particle optics (36 atoms, 96 k-points, 1 k-point for the optics, 81 empty bands, spin-polarised): 2.6 min on 16 vCPUs (AMD EPYC).", "Together these used 2.8 vCPU-hours."]}}